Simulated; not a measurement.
{"series": "On α-AlF₃(01-12) at its fivefold site, a reagent hands one Cl to one Al atom, and leaves with one of the surface's halogen atoms", "what_changes": "the reagent", "about": "These values are gathered from the members' own records, and the series may have further members that aren't given here. A pair of members is compared in the methods that have both. The methods disagree on it if two put it in opposite orders, each by more than any stated margin, and it's otherwise too close to tell if one is within that margin. Signs are counted likewise. A percentage is null where the mean size is within the margin. Agreement between methods doesn't show that they're right.", "quantities": [{"quantity": "the barrier from the lowest earlier minimum on the surface to the saddle, in eV", "methods_and_checks": ["A model of a step in thermal atomic layer etching. Materials and reagents are varied systematically, so this pair needn't be a known or workable etch. A star marks what is bound to the surface. Each gas is the one written molecule, though some would condense or form dimers, as those of Al and Ga do strongly. Plane-wave PAW DFT on slabs in the DFT code, with no zero-point terms. A learned potential proposed the structures, r²SCAN+rVV10 converged them, and any other method is a single point on those. This sort missed our check against the temperatures at which chlorosilanes begin to exchange Cl for F on fluoride powders, which tests only an order. Over 14 cases, the path's highest point over the free reagent in r²SCAN+rVV10 put 16 of 22 like pairs (73%) in the measured order, where the mark was 75% and chance gives 50%. No other reagent or sort of surface was tested. Si(CH₃)₄, which doesn't react, lay above SiCl₄ on 5 of the 5 fluorides that have both values, where the mark was 5 of 6. No single step's measured barrier was found. RPBE has no dispersion term, so can put a state that dispersion binds, as it does a large adsorbed molecule, far too high. The methods' agreement is therefore also counted without it. A search with twice the effort and another seed led DFT to a highest saddle or a product over 0.1 eV lower in 8 of 28 repeated cases (by up to 1.19 eV), and to another sort of outcome in 3. On bare oxides alone, it found a lower one in 4 of 7. "], "members": [{"member": "AlCl(CH₃)₂", "note": "F* + AlCl(CH₃)₂ → Cl* + AlF(CH₃)₂. Al goes to a terminal F that isn't bonded to that Al atom. Once the gas had left, the ligand moved to another atom. The path rises with no saddle."}, {"member": "AlCl₂(CH₃)", "note": "F* + AlCl₂(CH₃) → Cl* + AlFCl(CH₃). Al goes to a terminal F that isn't bonded to that Al atom. Once the gas had left, the ligand moved to another atom. The path rises with no saddle."}, {"member": "AlCl₃", "note": "F* + AlCl₃ → Cl* + AlFCl₂. Al goes to a terminal F that isn't bonded to that Al atom. Once the gas had left, the ligand moved to another atom. The path rises with no saddle."}, {"member": "BCl₃", "note": "F* + BCl₃ → Cl* + BFCl₂. B goes to a terminal F that isn't bonded to that Al atom. The B–F bond forms before the path's start. A rough scan in DFT found no higher saddle on the way into that adduct. In r²SCAN+rVV10 this path's own products lie 0.4 eV above the saddle. In r²SCAN+rVV10 another proposed path, which wasn't followed, has a saddle 0.2 eV lower. Once the gas had left, the ligand moved to another atom. Its own record lists a doubt. Its saddle is very loose, or another motion's.", "r²SCAN+rVV10": 0.46, "HSE06-D3(BJ)": 0.5, "rev-vdW-DF2": 0.46, "RPBE": 0.42, "ωB97M-V": 0.44}, {"member": "CCl₄", "note": "F* + CCl₄ → Cl* + CFCl₃. C goes to a terminal F that isn't bonded to that Al atom. On its way CCl₃ is held as a cation, with a Bader charge of +0.8. In r²SCAN+rVV10 this path's own products lie 0.2 eV above the saddle. Once the gas had left, the ligand moved to another atom. Its path's highest saddle is another motion's."}, {"member": "GaCl₃", "note": "F* + GaCl₃ → Cl* + GaFCl₂. Ga goes to a terminal F that isn't bonded to that Al atom. Once the gas had left, the ligand moved to another atom. The path rises with no saddle."}, {"member": "GeCl₄", "note": "F* + GeCl₄ → Cl* + GeFCl₃. Ge goes to a terminal F that isn't bonded to that Al atom. In r²SCAN+rVV10 this path's own products lie 0.7 eV above the saddle. In r²SCAN+rVV10 another proposed path, which wasn't followed, has a saddle 0.4 eV lower. Once the gas had left, the ligand moved to another atom. Its own record lists a doubt.", "r²SCAN+rVV10": 0.47, "HSE06-D3(BJ)": 0.5, "rev-vdW-DF2": 0.48, "RPBE": 0.59, "ωB97M-V": 0.51}, {"member": "HCl", "note": "F* + HCl → Cl* + HF. H goes to a terminal F that isn't bonded to that Al atom. Once the gas had left, the ligand moved to another atom. The path rises with no saddle."}, {"member": "NbCl₅", "note": "F* + NbCl₅ → Cl* + NbFCl₄. Nb goes to a terminal F that isn't bonded to that Al atom. Once the gas had left, the ligand moved to another atom. The path rises with no saddle."}, {"member": "SOCl₂", "note": "F* + SOCl₂ → Cl* + SOFCl. S goes to a terminal F that isn't bonded to that Al atom. In r²SCAN+rVV10 this path's own products lie 0.2 eV above the saddle. No path was converged up to one of its minima, so a higher saddle may lie there. In r²SCAN+rVV10 another proposed path, which wasn't followed, has a saddle 0.6 eV lower. Once the gas had left, the ligand moved to another atom. Its own record lists a doubt. It counts from the gas bound at another site.", "r²SCAN+rVV10": 1.58, "HSE06-D3(BJ)": 1.75, "rev-vdW-DF2": 1.44, "RPBE": 1.42}, {"member": "SiCl(CH₃)₃", "note": "F* + SiCl(CH₃)₃ → Cl* + SiF(CH₃)₃. Si goes to a terminal F that isn't bonded to that Al atom. In r²SCAN+rVV10 this path's own products lie 0.5 eV above the saddle. Once the gas had left, the ligand moved to another atom.", "r²SCAN+rVV10": 0.61, "HSE06-D3(BJ)": 0.67, "rev-vdW-DF2": 0.62, "RPBE": 0.82, "ωB97M-V": 0.59}, {"member": "SiCl₂(CH₃)₂", "note": "F* + SiCl₂(CH₃)₂ → Cl* + SiFCl(CH₃)₂. Si goes to a terminal F that isn't bonded to that Al atom. In r²SCAN+rVV10 this path's own products lie 0.6 eV above the saddle. Once the gas had left, the ligand moved to another atom.", "r²SCAN+rVV10": 0.32, "HSE06-D3(BJ)": 0.38, "rev-vdW-DF2": 0.36, "RPBE": 0.54, "ωB97M-V": 0.32}, {"member": "SiCl₃(CH₃)", "note": "F* + SiCl₃(CH₃) → Cl* + SiFCl₂(CH₃). Si goes to a terminal F that isn't bonded to that Al atom. In r²SCAN+rVV10 this path's own products lie 0.4 eV above the saddle. Once the gas had left, the ligand moved to another atom.", "r²SCAN+rVV10": 0.29, "HSE06-D3(BJ)": 0.36, "rev-vdW-DF2": 0.34, "RPBE": 0.81, "ωB97M-V": 0.29}, {"member": "SiCl₄", "note": "F* + SiCl₄ → Cl* + SiFCl₃. Si goes to a terminal F that isn't bonded to that Al atom. In r²SCAN+rVV10 this path's own products lie 0.2 eV above the saddle. Once the gas had left, the ligand moved to another atom.", "r²SCAN+rVV10": 0.27, "HSE06-D3(BJ)": 0.38, "rev-vdW-DF2": 0.36, "RPBE": 0.83, "ωB97M-V": 0.26}, {"member": "SiHCl(CH₃)₂", "note": "F* + SiHCl(CH₃)₂ → Cl* + SiHF(CH₃)₂. Si goes to a terminal F that isn't bonded to that Al atom. In r²SCAN+rVV10 this path's own products lie 0.5 eV above the saddle. Once the gas had left, the ligand moved to another atom.", "r²SCAN+rVV10": 0.6, "HSE06-D3(BJ)": 0.64, "rev-vdW-DF2": 0.61, "RPBE": 0.77, "ωB97M-V": 0.6}, {"member": "SnCl₄", "note": "F* + SnCl₄ → Cl* + SnFCl₃. Sn goes to a terminal F that isn't bonded to that Al atom. Once the gas had left, the ligand moved to another atom. The path rises with no saddle."}, {"member": "TiCl₄", "note": "F* + TiCl₄ → Cl* + TiFCl₃. Ti goes to a terminal F that isn't bonded to that Al atom. The Ti–F bond is already made at the path's start, and its forming may have a barrier. In r²SCAN+rVV10 this path's own products lie 0.6 eV above the saddle. No path was converged up to one of its minima, so a higher saddle may lie there. In r²SCAN+rVV10 another proposed path, which wasn't followed, has a saddle 0.3 eV lower. Once the gas had left, the ligand moved to another atom. Its path's highest saddle is another motion's."}], "agreement": {"margin": 0.03, "all methods but RPBE": {"on_each_member's_sign": {"agree": 8, "disagree": 0}, "on_each_pair's_order": {"agree": 23, "disagree": 0, "too_close_to_tell": 5}}, "all methods": {"on_each_member's_sign": {"agree": 8, "disagree": 0}, "on_each_pair's_order": {"agree": 14, "disagree": 8, "too_close_to_tell": 6}}, "HSE06-D3(BJ) against r²SCAN+rVV10": {"on_each_member's_sign": {"agree": 8, "disagree": 0}, "on_each_pair's_order": {"agree": 23, "disagree": 0, "too_close_to_tell": 5}, "mean_difference": 0.0725, "mean_absolute_difference_as_percent_of_the_mean_size": 12.6, "mean_absolute_difference_in_changes_between_members_as_percent_of_their_mean_size": 12.2}, "rev-vdW-DF2 against r²SCAN+rVV10": {"on_each_member's_sign": {"agree": 8, "disagree": 0}, "on_each_pair's_order": {"agree": 23, "disagree": 0, "too_close_to_tell": 5}, "mean_difference": 0.00875, "mean_absolute_difference_as_percent_of_the_mean_size": 7.6, "mean_absolute_difference_in_changes_between_members_as_percent_of_their_mean_size": 16.8}, "ωB97M-V against r²SCAN+rVV10": {"on_each_member's_sign": {"agree": 7, "disagree": 0}, "on_each_pair's_order": {"agree": 17, "disagree": 0, "too_close_to_tell": 4}, "mean_difference": -0.00143, "mean_absolute_difference_as_percent_of_the_mean_size": 3.0, "mean_absolute_difference_in_changes_between_members_as_percent_of_their_mean_size": 12.8}, "RPBE against r²SCAN+rVV10": {"on_each_member's_sign": {"agree": 8, "disagree": 0}, "on_each_pair's_order": {"agree": 14, "disagree": 8, "too_close_to_tell": 6}, "mean_difference": 0.2, "mean_absolute_difference_as_percent_of_the_mean_size": 43.5, "mean_absolute_difference_in_changes_between_members_as_percent_of_their_mean_size": 70.4}}}, {"quantity": "the largest rise on the whole way from the reactants to the products, any desorption included, in eV", "methods_and_checks": ["A model of a step in thermal atomic layer etching. Materials and reagents are varied systematically, so this pair needn't be a known or workable etch. A star marks what is bound to the surface. Each gas is the one written molecule, though some would condense or form dimers, as those of Al and Ga do strongly. Plane-wave PAW DFT on slabs in the DFT code, with no zero-point terms. A learned potential proposed the structures, r²SCAN+rVV10 converged them, and any other method is a single point on those. This sort missed our check against the temperatures at which chlorosilanes begin to exchange Cl for F on fluoride powders, which tests only an order. Over 14 cases, the path's highest point over the free reagent in r²SCAN+rVV10 put 16 of 22 like pairs (73%) in the measured order, where the mark was 75% and chance gives 50%. No other reagent or sort of surface was tested. Si(CH₃)₄, which doesn't react, lay above SiCl₄ on 5 of the 5 fluorides that have both values, where the mark was 5 of 6. No single step's measured barrier was found. RPBE has no dispersion term, so can put a state that dispersion binds, as it does a large adsorbed molecule, far too high. The methods' agreement is therefore also counted without it. A search with twice the effort and another seed led DFT to a highest saddle or a product over 0.1 eV lower in 8 of 28 repeated cases (by up to 1.19 eV), and to another sort of outcome in 3. On bare oxides alone, it found a lower one in 4 of 7. "], "members": [{"member": "AlCl(CH₃)₂", "note": "F* + AlCl(CH₃)₂ → Cl* + AlF(CH₃)₂. Al goes to a terminal F that isn't bonded to that Al atom. Once the gas had left, the ligand moved to another atom. In r²SCAN+rVV10 it is the leaving molecule's desorption (with any later settling of the surface), after the exchange, from the most strongly bound state that a separate search found, into which no path was calculated. Along the path alone it's 2.36 eV. No saddle was found on its path. Its own record lists a doubt.", "r²SCAN+rVV10": 2.94, "HSE06-D3(BJ)": 2.78, "rev-vdW-DF2": 2.55, "RPBE": 1.67, "ωB97M-V": 2.85}, {"member": "AlCl₂(CH₃)", "note": "F* + AlCl₂(CH₃) → Cl* + AlFCl(CH₃). Al goes to a terminal F that isn't bonded to that Al atom. Once the gas had left, the ligand moved to another atom. The path was followed only to where the leaving halogen is still bonded to the surface, so a saddle may follow, and the rise may be larger. No saddle was found on its path. Its own record lists a doubt.", "r²SCAN+rVV10": 3.03, "HSE06-D3(BJ)": 2.81, "rev-vdW-DF2": 2.52, "RPBE": 1.31, "ωB97M-V": 2.91}, {"member": "AlCl₃", "note": "F* + AlCl₃ → Cl* + AlFCl₂. Al goes to a terminal F that isn't bonded to that Al atom. Once the gas had left, the ligand moved to another atom. The path was followed only to where the leaving halogen is still bonded to the surface, so a saddle may follow, and the rise may be larger. No saddle was found on its path. Its own record lists a doubt.", "r²SCAN+rVV10": 3.0, "HSE06-D3(BJ)": 2.8, "rev-vdW-DF2": 2.48, "RPBE": 1.27, "ωB97M-V": 2.88}, {"member": "BCl₃", "note": "F* + BCl₃ → Cl* + BFCl₂. B goes to a terminal F that isn't bonded to that Al atom. The B–F bond forms before the path's start. A rough scan in DFT found no higher saddle on the way into that adduct. In r²SCAN+rVV10 this path's own products lie 0.4 eV above the saddle. In r²SCAN+rVV10 another proposed path, which wasn't followed, has a saddle 0.2 eV lower. Once the gas had left, the ligand moved to another atom. In r²SCAN+rVV10 it is the leaving molecule's desorption (with any later settling of the surface), after the exchange, from the most strongly bound state that a separate search found, into which no path was calculated. Along the path alone it's 0.82 eV. Its own record lists a doubt.", "r²SCAN+rVV10": 1.23, "HSE06-D3(BJ)": 1.06, "rev-vdW-DF2": 0.94, "RPBE": 0.63, "ωB97M-V": 1.21}, {"member": "CCl₄", "note": "F* + CCl₄ → Cl* + CFCl₃. C goes to a terminal F that isn't bonded to that Al atom. On its way CCl₃ is held as a cation, with a Bader charge of +0.8. In r²SCAN+rVV10 this path's own products lie 0.2 eV above the saddle. Once the gas had left, the ligand moved to another atom. Its own record lists a doubt.", "r²SCAN+rVV10": 0.78, "HSE06-D3(BJ)": 0.63, "rev-vdW-DF2": 0.69, "RPBE": 1.15}, {"member": "GaCl₃", "note": "F* + GaCl₃ → Cl* + GaFCl₂. Ga goes to a terminal F that isn't bonded to that Al atom. Once the gas had left, the ligand moved to another atom. The path was followed only to where the leaving halogen is still bonded to the surface, so a saddle may follow, and the rise may be larger. In r²SCAN+rVV10 it counts from a deeper bound state that a separate search found, into which no path was calculated. Along the path alone it's 2.62 eV. No saddle was found on its path. Its own record lists a doubt.", "r²SCAN+rVV10": 2.82, "HSE06-D3(BJ)": 2.56, "rev-vdW-DF2": 2.26, "RPBE": 1.03, "ωB97M-V": 2.67}, {"member": "GeCl₄", "note": "F* + GeCl₄ → Cl* + GeFCl₃. Ge goes to a terminal F that isn't bonded to that Al atom. In r²SCAN+rVV10 this path's own products lie 0.7 eV above the saddle. In r²SCAN+rVV10 another proposed path, which wasn't followed, has a saddle 0.4 eV lower. Once the gas had left, the ligand moved to another atom. In r²SCAN+rVV10 it is the leaving molecule's desorption (with any later settling of the surface), after the exchange, from the most strongly bound state that a separate search found, into which no path was calculated. Along the path alone it's 1.16 eV. Its own record lists a doubt.", "r²SCAN+rVV10": 1.48, "HSE06-D3(BJ)": 1.38, "rev-vdW-DF2": 1.22, "RPBE": 0.93, "ωB97M-V": 1.46}, {"member": "HCl", "note": "F* + HCl → Cl* + HF. H goes to a terminal F that isn't bonded to that Al atom. Once the gas had left, the ligand moved to another atom. The path was followed only to where the leaving halogen is still bonded to the surface, so a saddle may follow, and the rise may be larger. In r²SCAN+rVV10 it is the leaving molecule's desorption (with any later settling of the surface), after the exchange, from the most strongly bound state that a separate search found, into which no path was calculated. Along the path alone it's 1.47 eV. No saddle was found on its path. Its own record lists a doubt.", "r²SCAN+rVV10": 1.65, "HSE06-D3(BJ)": 1.43, "rev-vdW-DF2": 1.43, "RPBE": 0.92, "ωB97M-V": 1.5}, {"member": "NbCl₅", "note": "F* + NbCl₅ → Cl* + NbFCl₄. Nb goes to a terminal F that isn't bonded to that Al atom. Once the gas had left, the ligand moved to another atom. The path was followed only to where the leaving halogen is still bonded to the surface, so a saddle may follow, and the rise may be larger. In r²SCAN+rVV10 it is the leaving molecule's desorption (with any later settling of the surface), after the exchange, from the most strongly bound state that a separate search found, into which no path was calculated. Along the path alone it's 1.86 eV. No saddle was found on its path. Its own record lists a doubt.", "r²SCAN+rVV10": 2.23, "HSE06-D3(BJ)": 2.07, "rev-vdW-DF2": 1.83, "RPBE": 0.57, "ωB97M-V": 2.17}, {"member": "SOCl₂", "note": "F* + SOCl₂ → Cl* + SOFCl. S goes to a terminal F that isn't bonded to that Al atom. In r²SCAN+rVV10 this path's own products lie 0.2 eV above the saddle. No path was converged up to one of its minima, so a higher saddle may lie there. In r²SCAN+rVV10 another proposed path, which wasn't followed, has a saddle 0.6 eV lower. Once the gas had left, the ligand moved to another atom. Its own record lists a doubt. It counts from the gas bound at another site.", "r²SCAN+rVV10": 1.81, "HSE06-D3(BJ)": 1.75, "rev-vdW-DF2": 1.61, "RPBE": 1.42}, {"member": "SiCl(CH₃)₃", "note": "F* + SiCl(CH₃)₃ → Cl* + SiF(CH₃)₃. Si goes to a terminal F that isn't bonded to that Al atom. In r²SCAN+rVV10 this path's own products lie 0.5 eV above the saddle. Once the gas had left, the ligand moved to another atom. In r²SCAN+rVV10 it is the leaving molecule's desorption (with any later settling of the surface), after the exchange, from the most strongly bound state that a separate search found, into which no path was calculated. Along the path alone it's 1.16 eV.", "r²SCAN+rVV10": 1.83, "HSE06-D3(BJ)": 1.73, "rev-vdW-DF2": 1.6, "RPBE": 0.82, "ωB97M-V": 1.81}, {"member": "SiCl₂(CH₃)₂", "note": "F* + SiCl₂(CH₃)₂ → Cl* + SiFCl(CH₃)₂. Si goes to a terminal F that isn't bonded to that Al atom. In r²SCAN+rVV10 this path's own products lie 0.6 eV above the saddle. Once the gas had left, the ligand moved to another atom. In r²SCAN+rVV10 it is the leaving molecule's desorption (with any later settling of the surface), after the exchange, from the most strongly bound state that a separate search found, into which no path was calculated. Along the path alone it's 1.08 eV.", "r²SCAN+rVV10": 1.6, "HSE06-D3(BJ)": 1.5, "rev-vdW-DF2": 1.36, "RPBE": 0.64, "ωB97M-V": 1.57}, {"member": "SiCl₃(CH₃)", "note": "F* + SiCl₃(CH₃) → Cl* + SiFCl₂(CH₃). Si goes to a terminal F that isn't bonded to that Al atom. In r²SCAN+rVV10 this path's own products lie 0.4 eV above the saddle. Once the gas had left, the ligand moved to another atom. In r²SCAN+rVV10 it is the leaving molecule's desorption (with any later settling of the surface), after the exchange, from the most strongly bound state that a separate search found, into which no path was calculated. Along the path alone it's 0.69 eV.", "r²SCAN+rVV10": 1.39, "HSE06-D3(BJ)": 1.29, "rev-vdW-DF2": 1.16, "RPBE": 1.05, "ωB97M-V": 1.36}, {"member": "SiCl₄", "note": "F* + SiCl₄ → Cl* + SiFCl₃. Si goes to a terminal F that isn't bonded to that Al atom. In r²SCAN+rVV10 this path's own products lie 0.2 eV above the saddle. Once the gas had left, the ligand moved to another atom. In r²SCAN+rVV10 it is the leaving molecule's desorption (with any later settling of the surface), after the exchange, from the most strongly bound state that a separate search found, into which no path was calculated. Along the path alone it's 0.50 eV.", "r²SCAN+rVV10": 1.18, "HSE06-D3(BJ)": 1.08, "rev-vdW-DF2": 0.94, "RPBE": 1.22, "ωB97M-V": 1.15}, {"member": "SiHCl(CH₃)₂", "note": "F* + SiHCl(CH₃)₂ → Cl* + SiHF(CH₃)₂. Si goes to a terminal F that isn't bonded to that Al atom. In r²SCAN+rVV10 this path's own products lie 0.5 eV above the saddle. Once the gas had left, the ligand moved to another atom. In r²SCAN+rVV10 it is the leaving molecule's desorption (with any later settling of the surface), after the exchange, from the most strongly bound state that a separate search found, into which no path was calculated. Along the path alone it's 1.07 eV.", "r²SCAN+rVV10": 1.69, "HSE06-D3(BJ)": 1.59, "rev-vdW-DF2": 1.47, "RPBE": 0.77, "ωB97M-V": 1.67}, {"member": "SnCl₄", "note": "F* + SnCl₄ → Cl* + SnFCl₃. Sn goes to a terminal F that isn't bonded to that Al atom. Once the gas had left, the ligand moved to another atom. The path was followed only to where the leaving halogen is still bonded to the surface, so a saddle may follow, and the rise may be larger. No saddle was found on its path. Its own record lists a doubt.", "r²SCAN+rVV10": 2.17, "HSE06-D3(BJ)": 1.98, "rev-vdW-DF2": 1.78, "RPBE": 0.71, "ωB97M-V": 2.04}, {"member": "TiCl₄", "note": "F* + TiCl₄ → Cl* + TiFCl₃. Ti goes to a terminal F that isn't bonded to that Al atom. The Ti–F bond is already made at the path's start, and its forming may have a barrier. In r²SCAN+rVV10 this path's own products lie 0.6 eV above the saddle. No path was converged up to one of its minima, so a higher saddle may lie there. In r²SCAN+rVV10 another proposed path, which wasn't followed, has a saddle 0.3 eV lower. Once the gas had left, the ligand moved to another atom. Its own record lists a doubt.", "r²SCAN+rVV10": 1.76, "HSE06-D3(BJ)": 1.6, "rev-vdW-DF2": 1.37, "RPBE": 1.22, "ωB97M-V": 1.62}], "agreement": {"margin": 0.03, "all methods but RPBE": {"on_each_member's_sign": {"agree": 17, "disagree": 0}, "on_each_pair's_order": {"agree": 127, "disagree": 4, "too_close_to_tell": 5}}, "all methods": {"on_each_member's_sign": {"agree": 17, "disagree": 0}, "on_each_pair's_order": {"agree": 72, "disagree": 57, "too_close_to_tell": 7}}, "HSE06-D3(BJ) against r²SCAN+rVV10": {"on_each_member's_sign": {"agree": 17, "disagree": 0}, "on_each_pair's_order": {"agree": 129, "disagree": 1, "too_close_to_tell": 6}, "mean_difference": -0.15, "mean_absolute_difference_as_percent_of_the_mean_size": 7.8, "mean_absolute_difference_in_changes_between_members_as_percent_of_their_mean_size": 8.2}, "rev-vdW-DF2 against r²SCAN+rVV10": {"on_each_member's_sign": {"agree": 17, "disagree": 0}, "on_each_pair's_order": {"agree": 128, "disagree": 3, "too_close_to_tell": 5}, "mean_difference": -0.316, "mean_absolute_difference_as_percent_of_the_mean_size": 16.5, "mean_absolute_difference_in_changes_between_members_as_percent_of_their_mean_size": 19.0}, "ωB97M-V against r²SCAN+rVV10": {"on_each_member's_sign": {"agree": 15, "disagree": 0}, "on_each_pair's_order": {"agree": 101, "disagree": 2, "too_close_to_tell": 2}, "mean_difference": -0.0753, "mean_absolute_difference_as_percent_of_the_mean_size": 3.8, "mean_absolute_difference_in_changes_between_members_as_percent_of_their_mean_size": 8.2}, "RPBE against r²SCAN+rVV10": {"on_each_member's_sign": {"agree": 17, "disagree": 0}, "on_each_pair's_order": {"agree": 76, "disagree": 54, "too_close_to_tell": 6}, "mean_difference": -0.898, "mean_absolute_difference_as_percent_of_the_mean_size": 49.3, "mean_absolute_difference_in_changes_between_members_as_percent_of_their_mean_size": 96.0}}}, {"quantity": "the saddle's energy from the gas, in eV", "methods_and_checks": ["A model of a step in thermal atomic layer etching. Materials and reagents are varied systematically, so this pair needn't be a known or workable etch. A star marks what is bound to the surface. Each gas is the one written molecule, though some would condense or form dimers, as those of Al and Ga do strongly. Plane-wave PAW DFT on slabs in the DFT code, with no zero-point terms. A learned potential proposed the structures, r²SCAN+rVV10 converged them, and any other method is a single point on those. This sort missed our check against the temperatures at which chlorosilanes begin to exchange Cl for F on fluoride powders, which tests only an order. Over 14 cases, the path's highest point over the free reagent in r²SCAN+rVV10 put 16 of 22 like pairs (73%) in the measured order, where the mark was 75% and chance gives 50%. No other reagent or sort of surface was tested. Si(CH₃)₄, which doesn't react, lay above SiCl₄ on 5 of the 5 fluorides that have both values, where the mark was 5 of 6. No single step's measured barrier was found. RPBE has no dispersion term, so can put a state that dispersion binds, as it does a large adsorbed molecule, far too high. The methods' agreement is therefore also counted without it. A search with twice the effort and another seed led DFT to a highest saddle or a product over 0.1 eV lower in 8 of 28 repeated cases (by up to 1.19 eV), and to another sort of outcome in 3. On bare oxides alone, it found a lower one in 4 of 7. "], "members": [{"member": "AlCl(CH₃)₂", "note": "F* + AlCl(CH₃)₂ → Cl* + AlF(CH₃)₂. Al goes to a terminal F that isn't bonded to that Al atom. Once the gas had left, the ligand moved to another atom. The path rises with no saddle."}, {"member": "AlCl₂(CH₃)", "note": "F* + AlCl₂(CH₃) → Cl* + AlFCl(CH₃). Al goes to a terminal F that isn't bonded to that Al atom. Once the gas had left, the ligand moved to another atom. The path rises with no saddle."}, {"member": "AlCl₃", "note": "F* + AlCl₃ → Cl* + AlFCl₂. Al goes to a terminal F that isn't bonded to that Al atom. Once the gas had left, the ligand moved to another atom. The path rises with no saddle."}, {"member": "BCl₃", "note": "F* + BCl₃ → Cl* + BFCl₂. B goes to a terminal F that isn't bonded to that Al atom. The B–F bond forms before the path's start. A rough scan in DFT found no higher saddle on the way into that adduct. In r²SCAN+rVV10 this path's own products lie 0.4 eV above the saddle. In r²SCAN+rVV10 another proposed path, which wasn't followed, has a saddle 0.2 eV lower. Once the gas had left, the ligand moved to another atom. Its own record lists a doubt. Its saddle is very loose, or another motion's.", "r²SCAN+rVV10": -0.62, "HSE06-D3(BJ)": -0.48, "rev-vdW-DF2": -0.35, "RPBE": 0.58, "ωB97M-V": -0.63}, {"member": "CCl₄", "note": "F* + CCl₄ → Cl* + CFCl₃. C goes to a terminal F that isn't bonded to that Al atom. On its way CCl₃ is held as a cation, with a Bader charge of +0.8. In r²SCAN+rVV10 this path's own products lie 0.2 eV above the saddle. Once the gas had left, the ligand moved to another atom. Its path's highest saddle is another motion's."}, {"member": "GaCl₃", "note": "F* + GaCl₃ → Cl* + GaFCl₂. Ga goes to a terminal F that isn't bonded to that Al atom. Once the gas had left, the ligand moved to another atom. The path rises with no saddle."}, {"member": "GeCl₄", "note": "F* + GeCl₄ → Cl* + GeFCl₃. Ge goes to a terminal F that isn't bonded to that Al atom. In r²SCAN+rVV10 this path's own products lie 0.7 eV above the saddle. In r²SCAN+rVV10 another proposed path, which wasn't followed, has a saddle 0.4 eV lower. Once the gas had left, the ligand moved to another atom. Its own record lists a doubt.", "r²SCAN+rVV10": -0.26, "HSE06-D3(BJ)": -0.16, "rev-vdW-DF2": -0.06, "RPBE": 0.93, "ωB97M-V": -0.2}, {"member": "HCl", "note": "F* + HCl → Cl* + HF. H goes to a terminal F that isn't bonded to that Al atom. Once the gas had left, the ligand moved to another atom. The path rises with no saddle."}, {"member": "NbCl₅", "note": "F* + NbCl₅ → Cl* + NbFCl₄. Nb goes to a terminal F that isn't bonded to that Al atom. Once the gas had left, the ligand moved to another atom. The path rises with no saddle."}, {"member": "SOCl₂", "note": "F* + SOCl₂ → Cl* + SOFCl. S goes to a terminal F that isn't bonded to that Al atom. In r²SCAN+rVV10 this path's own products lie 0.2 eV above the saddle. No path was converged up to one of its minima, so a higher saddle may lie there. In r²SCAN+rVV10 another proposed path, which wasn't followed, has a saddle 0.6 eV lower. Once the gas had left, the ligand moved to another atom. Its own record lists a doubt.", "r²SCAN+rVV10": 0.07, "HSE06-D3(BJ)": 0.29, "rev-vdW-DF2": 0.19, "RPBE": 1.05}, {"member": "SiCl(CH₃)₃", "note": "F* + SiCl(CH₃)₃ → Cl* + SiF(CH₃)₃. Si goes to a terminal F that isn't bonded to that Al atom. In r²SCAN+rVV10 this path's own products lie 0.5 eV above the saddle. Once the gas had left, the ligand moved to another atom.", "r²SCAN+rVV10": -0.54, "HSE06-D3(BJ)": -0.43, "rev-vdW-DF2": -0.35, "RPBE": 0.78, "ωB97M-V": -0.55}, {"member": "SiCl₂(CH₃)₂", "note": "F* + SiCl₂(CH₃)₂ → Cl* + SiFCl(CH₃)₂. Si goes to a terminal F that isn't bonded to that Al atom. In r²SCAN+rVV10 this path's own products lie 0.6 eV above the saddle. Once the gas had left, the ligand moved to another atom.", "r²SCAN+rVV10": -0.7, "HSE06-D3(BJ)": -0.58, "rev-vdW-DF2": -0.49, "RPBE": 0.64, "ωB97M-V": -0.68}, {"member": "SiCl₃(CH₃)", "note": "F* + SiCl₃(CH₃) → Cl* + SiFCl₂(CH₃). Si goes to a terminal F that isn't bonded to that Al atom. In r²SCAN+rVV10 this path's own products lie 0.4 eV above the saddle. Once the gas had left, the ligand moved to another atom.", "r²SCAN+rVV10": -0.57, "HSE06-D3(BJ)": -0.45, "rev-vdW-DF2": -0.35, "RPBE": 1.05, "ωB97M-V": -0.55}, {"member": "SiCl₄", "note": "F* + SiCl₄ → Cl* + SiFCl₃. Si goes to a terminal F that isn't bonded to that Al atom. In r²SCAN+rVV10 this path's own products lie 0.2 eV above the saddle. Once the gas had left, the ligand moved to another atom.", "r²SCAN+rVV10": -0.42, "HSE06-D3(BJ)": -0.26, "rev-vdW-DF2": -0.15, "RPBE": 1.22, "ωB97M-V": -0.41}, {"member": "SiHCl(CH₃)₂", "note": "F* + SiHCl(CH₃)₂ → Cl* + SiHF(CH₃)₂. Si goes to a terminal F that isn't bonded to that Al atom. In r²SCAN+rVV10 this path's own products lie 0.5 eV above the saddle. Once the gas had left, the ligand moved to another atom.", "r²SCAN+rVV10": -0.51, "HSE06-D3(BJ)": -0.41, "rev-vdW-DF2": -0.32, "RPBE": 0.72, "ωB97M-V": -0.5}, {"member": "SnCl₄", "note": "F* + SnCl₄ → Cl* + SnFCl₃. Sn goes to a terminal F that isn't bonded to that Al atom. Once the gas had left, the ligand moved to another atom. The path rises with no saddle."}, {"member": "TiCl₄", "note": "F* + TiCl₄ → Cl* + TiFCl₃. Ti goes to a terminal F that isn't bonded to that Al atom. The Ti–F bond is already made at the path's start, and its forming may have a barrier. In r²SCAN+rVV10 this path's own products lie 0.6 eV above the saddle. No path was converged up to one of its minima, so a higher saddle may lie there. In r²SCAN+rVV10 another proposed path, which wasn't followed, has a saddle 0.3 eV lower. Once the gas had left, the ligand moved to another atom. Its path's highest saddle is another motion's."}], "agreement": {"margin": 0.03, "all methods but RPBE": {"on_each_member's_sign": {"agree": 8, "disagree": 0}, "on_each_pair's_order": {"agree": 22, "disagree": 0, "too_close_to_tell": 6}}, "all methods": {"on_each_member's_sign": {"agree": 1, "disagree": 7}, "on_each_pair's_order": {"agree": 17, "disagree": 6, "too_close_to_tell": 5}}, "HSE06-D3(BJ) against r²SCAN+rVV10": {"on_each_member's_sign": {"agree": 8, "disagree": 0}, "on_each_pair's_order": {"agree": 25, "disagree": 0, "too_close_to_tell": 3}, "mean_difference": 0.134, "mean_absolute_difference_as_percent_of_the_mean_size": 29.0, "mean_absolute_difference_in_changes_between_members_as_percent_of_their_mean_size": 16.0}, "rev-vdW-DF2 against r²SCAN+rVV10": {"on_each_member's_sign": {"agree": 8, "disagree": 0}, "on_each_pair's_order": {"agree": 22, "disagree": 0, "too_close_to_tell": 6}, "mean_difference": 0.209, "mean_absolute_difference_as_percent_of_the_mean_size": 45.3, "mean_absolute_difference_in_changes_between_members_as_percent_of_their_mean_size": 20.2}, "ωB97M-V against r²SCAN+rVV10": {"on_each_member's_sign": {"agree": 7, "disagree": 0}, "on_each_pair's_order": {"agree": 19, "disagree": 0, "too_close_to_tell": 2}, "mean_difference": 0.0143, "mean_absolute_difference_as_percent_of_the_mean_size": 3.9, "mean_absolute_difference_in_changes_between_members_as_percent_of_their_mean_size": 15.7}, "RPBE against r²SCAN+rVV10": {"on_each_member's_sign": {"agree": 1, "disagree": 7}, "on_each_pair's_order": {"agree": 20, "disagree": 5, "too_close_to_tell": 3}, "mean_difference": 1.31, "mean_absolute_difference_as_percent_of_the_mean_size": 285.1, "mean_absolute_difference_in_changes_between_members_as_percent_of_their_mean_size": 94.9}}}, {"quantity": "the adsorption energy, in eV", "methods_and_checks": ["A model of a step in thermal atomic layer etching. Materials and reagents are varied systematically, so this pair needn't be a known or workable etch. A star marks what is bound to the surface. Each gas is the one written molecule, though some would condense or form dimers, as those of Al and Ga do strongly. Plane-wave PAW DFT on slabs in the DFT code, with no zero-point terms. A learned potential proposed the structures, r²SCAN+rVV10 converged them, and any other method is a single point on those. This sort missed our check against the temperatures at which chlorosilanes begin to exchange Cl for F on fluoride powders, which tests only an order. Over 14 cases, the path's highest point over the free reagent in r²SCAN+rVV10 put 16 of 22 like pairs (73%) in the measured order, where the mark was 75% and chance gives 50%. No other reagent or sort of surface was tested. Si(CH₃)₄, which doesn't react, lay above SiCl₄ on 5 of the 5 fluorides that have both values, where the mark was 5 of 6. No single step's measured barrier was found. RPBE has no dispersion term, so can put a state that dispersion binds, as it does a large adsorbed molecule, far too high. The methods' agreement is therefore also counted without it. A search with twice the effort and another seed led DFT to a highest saddle or a product over 0.1 eV lower in 8 of 28 repeated cases (by up to 1.19 eV), and to another sort of outcome in 3. On bare oxides alone, it found a lower one in 4 of 7. "], "members": [{"member": "AlCl(CH₃)₂", "note": "No reliable value was found."}, {"member": "AlCl₂(CH₃)", "note": "No reliable value was found."}, {"member": "AlCl₃", "note": "F* + AlCl₃ → Cl* + AlFCl₂. The gas is bound as an adduct, by its Al to the surface's F. Once the gas had left, the ligand moved to another atom. Its own record lists a doubt.", "r²SCAN+rVV10": -2.88, "HSE06-D3(BJ)": -2.7, "rev-vdW-DF2": -2.38, "RPBE": -1.06, "ωB97M-V": -2.79}, {"member": "BCl₃", "note": "F* + BCl₃ → Cl* + BFCl₂. The gas is bound as an adduct, by its B to the surface's F. Once the gas had left, the ligand moved to another atom. Its own record lists a doubt.", "r²SCAN+rVV10": -1.08, "HSE06-D3(BJ)": -0.98, "rev-vdW-DF2": -0.8, "RPBE": 0.17, "ωB97M-V": -1.07}, {"member": "CCl₄", "note": "F* + CCl₄ → Cl* + CFCl₃. Once the gas had left, the ligand moved to another atom. Its own record lists a doubt.", "r²SCAN+rVV10": -0.69, "HSE06-D3(BJ)": -0.56, "rev-vdW-DF2": -0.51, "RPBE": 0.39}, {"member": "GaCl₃", "note": "F* + GaCl₃ → Cl* + GaFCl₂. The gas is bound as an adduct, by its Ga to the surface's F. Once the gas had left, the ligand moved to another atom. Its own record lists a doubt.", "r²SCAN+rVV10": -1.92, "HSE06-D3(BJ)": -1.71, "rev-vdW-DF2": -1.42, "RPBE": -0.12, "ωB97M-V": -1.8}, {"member": "GeCl₄", "note": "F* + GeCl₄ → Cl* + GeFCl₃. Once the gas had left, the ligand moved to another atom. Its own record lists a doubt.", "r²SCAN+rVV10": -0.73, "HSE06-D3(BJ)": -0.66, "rev-vdW-DF2": -0.54, "RPBE": 0.33, "ωB97M-V": -0.71}, {"member": "HCl", "note": "F* + HCl → Cl* + HF. Once the gas had left, the ligand moved to another atom. Its own record lists a doubt.", "r²SCAN+rVV10": -1.11, "HSE06-D3(BJ)": -0.99, "rev-vdW-DF2": -0.94, "RPBE": -0.37, "ωB97M-V": -0.96}, {"member": "NbCl₅", "note": "F* + NbCl₅ → Cl* + NbFCl₄. The gas is bound as an adduct, by its Nb to the surface's F. Once the gas had left, the ligand moved to another atom. Its own record lists a doubt.", "r²SCAN+rVV10": -1.75, "HSE06-D3(BJ)": -1.68, "rev-vdW-DF2": -1.42, "RPBE": -0.23, "ωB97M-V": -1.75}, {"member": "SOCl₂", "note": "F* + SOCl₂ → Cl* + SOFCl. Once the gas had left, the ligand moved to another atom. Its own record lists a doubt.", "r²SCAN+rVV10": -1.51, "HSE06-D3(BJ)": -1.46, "rev-vdW-DF2": -1.25, "RPBE": -0.37}, {"member": "SiCl(CH₃)₃", "note": "F* + SiCl(CH₃)₃ → Cl* + SiF(CH₃)₃. Once the gas had left, the ligand moved to another atom.", "r²SCAN+rVV10": -1.15, "HSE06-D3(BJ)": -1.09, "rev-vdW-DF2": -0.98, "RPBE": -0.04, "ωB97M-V": -1.13}, {"member": "SiCl₂(CH₃)₂", "note": "F* + SiCl₂(CH₃)₂ → Cl* + SiFCl(CH₃)₂. Once the gas had left, the ligand moved to another atom.", "r²SCAN+rVV10": -1.02, "HSE06-D3(BJ)": -0.96, "rev-vdW-DF2": -0.84, "RPBE": 0.09, "ωB97M-V": -1.0}, {"member": "SiCl₃(CH₃)", "note": "F* + SiCl₃(CH₃) → Cl* + SiFCl₂(CH₃). Once the gas had left, the ligand moved to another atom.", "r²SCAN+rVV10": -0.86, "HSE06-D3(BJ)": -0.8, "rev-vdW-DF2": -0.68, "RPBE": 0.24, "ωB97M-V": -0.84}, {"member": "SiCl₄", "note": "F* + SiCl₄ → Cl* + SiFCl₃. Once the gas had left, the ligand moved to another atom.", "r²SCAN+rVV10": -0.69, "HSE06-D3(BJ)": -0.64, "rev-vdW-DF2": -0.52, "RPBE": 0.39, "ωB97M-V": -0.67}, {"member": "SiHCl(CH₃)₂", "note": "F* + SiHCl(CH₃)₂ → Cl* + SiHF(CH₃)₂. Once the gas had left, the ligand moved to another atom.", "r²SCAN+rVV10": -1.11, "HSE06-D3(BJ)": -1.04, "rev-vdW-DF2": -0.93, "RPBE": -0.05, "ωB97M-V": -1.1}, {"member": "SnCl₄", "note": "F* + SnCl₄ → Cl* + SnFCl₃. The gas is bound as an adduct, by its Sn to the surface's F. Once the gas had left, the ligand moved to another atom. Its own record lists a doubt.", "r²SCAN+rVV10": -1.5, "HSE06-D3(BJ)": -1.29, "rev-vdW-DF2": -1.1, "RPBE": 0.19, "ωB97M-V": -1.37}, {"member": "TiCl₄", "note": "F* + TiCl₄ → Cl* + TiFCl₃. The gas is bound as an adduct, by its Ti to the surface's F. Once the gas had left, the ligand moved to another atom. Its own record lists a doubt.", "r²SCAN+rVV10": -1.62, "HSE06-D3(BJ)": -1.49, "rev-vdW-DF2": -1.23, "RPBE": 0.07, "ωB97M-V": -1.55}], "agreement": {"margin": 0.03, "all methods but RPBE": {"on_each_member's_sign": {"agree": 15, "disagree": 0}, "on_each_pair's_order": {"agree": 93, "disagree": 3, "too_close_to_tell": 9}}, "all methods": {"on_each_member's_sign": {"agree": 7, "disagree": 8}, "on_each_pair's_order": {"agree": 78, "disagree": 18, "too_close_to_tell": 9}}, "HSE06-D3(BJ) against r²SCAN+rVV10": {"on_each_member's_sign": {"agree": 15, "disagree": 0}, "on_each_pair's_order": {"agree": 95, "disagree": 0, "too_close_to_tell": 10}, "mean_difference": 0.105, "mean_absolute_difference_as_percent_of_the_mean_size": 8.0, "mean_absolute_difference_in_changes_between_members_as_percent_of_their_mean_size": 9.9}, "rev-vdW-DF2 against r²SCAN+rVV10": {"on_each_member's_sign": {"agree": 15, "disagree": 0}, "on_each_pair's_order": {"agree": 95, "disagree": 1, "too_close_to_tell": 9}, "mean_difference": 0.272, "mean_absolute_difference_as_percent_of_the_mean_size": 20.8, "mean_absolute_difference_in_changes_between_members_as_percent_of_their_mean_size": 21.1}, "ωB97M-V against r²SCAN+rVV10": {"on_each_member's_sign": {"agree": 13, "disagree": 0}, "on_each_pair's_order": {"agree": 73, "disagree": 1, "too_close_to_tell": 4}, "mean_difference": 0.0523, "mean_absolute_difference_as_percent_of_the_mean_size": 3.9, "mean_absolute_difference_in_changes_between_members_as_percent_of_their_mean_size": 8.9}, "RPBE against r²SCAN+rVV10": {"on_each_member's_sign": {"agree": 7, "disagree": 8}, "on_each_pair's_order": {"agree": 81, "disagree": 15, "too_close_to_tell": 9}, "mean_difference": 1.28, "mean_absolute_difference_as_percent_of_the_mean_size": 98.1, "mean_absolute_difference_in_changes_between_members_as_percent_of_their_mean_size": 58.0}}}, {"quantity": "the reaction energy, in eV", "methods_and_checks": ["A model of a step in thermal atomic layer etching. Materials and reagents are varied systematically, so this pair needn't be a known or workable etch. A star marks what is bound to the surface. Each gas is the one written molecule, though some would condense or form dimers, as those of Al and Ga do strongly. Plane-wave PAW DFT on slabs in the DFT code, with no zero-point terms. A learned potential proposed the structures, r²SCAN+rVV10 converged them, and any other method is a single point on those. This sort missed our check against the temperatures at which chlorosilanes begin to exchange Cl for F on fluoride powders, which tests only an order. Over 14 cases, the path's highest point over the free reagent in r²SCAN+rVV10 put 16 of 22 like pairs (73%) in the measured order, where the mark was 75% and chance gives 50%. No other reagent or sort of surface was tested. Si(CH₃)₄, which doesn't react, lay above SiCl₄ on 5 of the 5 fluorides that have both values, where the mark was 5 of 6. No single step's measured barrier was found. RPBE has no dispersion term, so can put a state that dispersion binds, as it does a large adsorbed molecule, far too high. The methods' agreement is therefore also counted without it. A search with twice the effort and another seed led DFT to a highest saddle or a product over 0.1 eV lower in 8 of 28 repeated cases (by up to 1.19 eV), and to another sort of outcome in 3. On bare oxides alone, it found a lower one in 4 of 7. "], "members": [{"member": "AlCl(CH₃)₂", "note": "F* + AlCl(CH₃)₂ → Cl* + AlF(CH₃)₂. Once the gas had left, the ligand moved to another atom. A first search with the ligand held on the reacting atom put it 0.6 eV higher in r²SCAN+rVV10. Its own record lists a doubt.", "r²SCAN+rVV10": 0.14, "HSE06-D3(BJ)": 0.1, "rev-vdW-DF2": 0.11, "RPBE": 0.21, "ωB97M-V": 0.1}, {"member": "AlCl₂(CH₃)", "note": "F* + AlCl₂(CH₃) → Cl* + AlFCl(CH₃). Once the gas had left, the ligand moved to another atom. A first search with the ligand held on the reacting atom put it 0.7 eV higher in r²SCAN+rVV10. Its own record lists a doubt.", "r²SCAN+rVV10": 0.11, "HSE06-D3(BJ)": 0.08, "rev-vdW-DF2": 0.09, "RPBE": 0.19, "ωB97M-V": 0.07}, {"member": "AlCl₃", "note": "F* + AlCl₃ → Cl* + AlFCl₂. Once the gas had left, the ligand moved to another atom. A first search with the ligand held on the reacting atom put it 0.6 eV higher in r²SCAN+rVV10. Its own record lists a doubt.", "r²SCAN+rVV10": 0.12, "HSE06-D3(BJ)": 0.09, "rev-vdW-DF2": 0.1, "RPBE": 0.2, "ωB97M-V": 0.08}, {"member": "BCl₃", "note": "F* + BCl₃ → Cl* + BFCl₂. Once the gas had left, the ligand moved to another atom. A first search with the ligand held on the reacting atom put it 0.6 eV higher in r²SCAN+rVV10. Its own record lists a doubt.", "r²SCAN+rVV10": -0.25, "HSE06-D3(BJ)": -0.29, "rev-vdW-DF2": -0.21, "RPBE": -0.12, "ωB97M-V": -0.3}, {"member": "CCl₄", "note": "F* + CCl₄ → Cl* + CFCl₃. Once the gas had left, the ligand moved to another atom. A first search with the ligand held on the reacting atom put it 0.6 eV higher in r²SCAN+rVV10. Its own record lists a doubt.", "r²SCAN+rVV10": 0.09, "HSE06-D3(BJ)": 0.07, "rev-vdW-DF2": 0.18, "RPBE": 0.2}, {"member": "GaCl₃", "note": "F* + GaCl₃ → Cl* + GaFCl₂. Once the gas had left, the ligand moved to another atom. A first search with the ligand held on the reacting atom put it 0.7 eV higher in r²SCAN+rVV10. Its own record lists a doubt.", "r²SCAN+rVV10": 0.7, "HSE06-D3(BJ)": 0.68, "rev-vdW-DF2": 0.69, "RPBE": 0.75, "ωB97M-V": 0.68}, {"member": "GeCl₄", "note": "F* + GeCl₄ → Cl* + GeFCl₃. Once the gas had left, the ligand moved to another atom. A first search with the ligand held on the reacting atom put it 0.6 eV higher in r²SCAN+rVV10. Its own record lists a doubt.", "r²SCAN+rVV10": 0.43, "HSE06-D3(BJ)": 0.42, "rev-vdW-DF2": 0.46, "RPBE": 0.51, "ωB97M-V": 0.41}, {"member": "HCl", "note": "F* + HCl → Cl* + HF. Once the gas had left, the ligand moved to another atom. A first search with the ligand held on the reacting atom put it 0.7 eV higher in r²SCAN+rVV10. Its own record lists a doubt.", "r²SCAN+rVV10": 0.35, "HSE06-D3(BJ)": 0.25, "rev-vdW-DF2": 0.34, "RPBE": 0.42, "ωB97M-V": 0.31}, {"member": "NbCl₅", "note": "F* + NbCl₅ → Cl* + NbFCl₄. Once the gas had left, the ligand moved to another atom. A first search with the ligand held on the reacting atom put it 0.6 eV higher in r²SCAN+rVV10. Its own record lists a doubt.", "r²SCAN+rVV10": 0.11, "HSE06-D3(BJ)": 0.11, "rev-vdW-DF2": 0.13, "RPBE": 0.16, "ωB97M-V": 0.03}, {"member": "SOCl₂", "note": "F* + SOCl₂ → Cl* + SOFCl. Once the gas had left, the ligand moved to another atom. A first search with the ligand held on the reacting atom put it 0.6 eV higher in r²SCAN+rVV10. Its own record lists a doubt.", "r²SCAN+rVV10": 0.3, "HSE06-D3(BJ)": 0.23, "rev-vdW-DF2": 0.36, "RPBE": 0.43}, {"member": "SiCl(CH₃)₃", "note": "F* + SiCl(CH₃)₃ → Cl* + SiF(CH₃)₃. Once the gas had left, the ligand moved to another atom. A first search with the ligand held on the reacting atom put it 0.7 eV higher in r²SCAN+rVV10.", "r²SCAN+rVV10": -0.05, "HSE06-D3(BJ)": -0.05, "rev-vdW-DF2": -0.01, "RPBE": 0.07, "ωB97M-V": -0.07}, {"member": "SiCl₂(CH₃)₂", "note": "F* + SiCl₂(CH₃)₂ → Cl* + SiFCl(CH₃)₂. Once the gas had left, the ligand moved to another atom. A first search with the ligand held on the reacting atom put it 0.6 eV higher in r²SCAN+rVV10.", "r²SCAN+rVV10": -0.12, "HSE06-D3(BJ)": -0.12, "rev-vdW-DF2": -0.08, "RPBE": 0.01, "ωB97M-V": -0.14}, {"member": "SiCl₃(CH₃)", "note": "F* + SiCl₃(CH₃) → Cl* + SiFCl₂(CH₃). Once the gas had left, the ligand moved to another atom. A first search with the ligand held on the reacting atom put it 0.7 eV higher in r²SCAN+rVV10.", "r²SCAN+rVV10": -0.17, "HSE06-D3(BJ)": -0.17, "rev-vdW-DF2": -0.12, "RPBE": -0.03, "ωB97M-V": -0.19}, {"member": "SiCl₄", "note": "F* + SiCl₄ → Cl* + SiFCl₃. Once the gas had left, the ligand moved to another atom. A first search with the ligand held on the reacting atom put it 0.6 eV higher in r²SCAN+rVV10.", "r²SCAN+rVV10": -0.19, "HSE06-D3(BJ)": -0.18, "rev-vdW-DF2": -0.13, "RPBE": -0.05, "ωB97M-V": -0.21}, {"member": "SiHCl(CH₃)₂", "note": "F* + SiHCl(CH₃)₂ → Cl* + SiHF(CH₃)₂. Once the gas had left, the ligand moved to another atom. A first search with the ligand held on the reacting atom put it 0.6 eV higher in r²SCAN+rVV10.", "r²SCAN+rVV10": -0.04, "HSE06-D3(BJ)": -0.05, "rev-vdW-DF2": -0.01, "RPBE": 0.09, "ωB97M-V": -0.07}, {"member": "SnCl₄", "note": "F* + SnCl₄ → Cl* + SnFCl₃. Once the gas had left, the ligand moved to another atom. A first search with the ligand held on the reacting atom put it 0.6 eV higher in r²SCAN+rVV10. Its own record lists a doubt.", "r²SCAN+rVV10": 0.68, "HSE06-D3(BJ)": 0.68, "rev-vdW-DF2": 0.68, "RPBE": 0.71, "ωB97M-V": 0.67}, {"member": "TiCl₄", "note": "F* + TiCl₄ → Cl* + TiFCl₃. Once the gas had left, the ligand moved to another atom. A first search with the ligand held on the reacting atom put it 0.6 eV higher in r²SCAN+rVV10. Its own record lists a doubt.", "r²SCAN+rVV10": 0.14, "HSE06-D3(BJ)": 0.11, "rev-vdW-DF2": 0.14, "RPBE": 0.17, "ωB97M-V": 0.07}], "agreement": {"margin": 0.03, "all methods but RPBE": {"on_each_member's_sign": {"agree": 14, "disagree": 0, "too_close_to_tell": 3}, "on_each_pair's_order": {"agree": 117, "disagree": 4, "too_close_to_tell": 15}}, "all methods": {"on_each_member's_sign": {"agree": 12, "disagree": 2, "too_close_to_tell": 3}, "on_each_pair's_order": {"agree": 117, "disagree": 4, "too_close_to_tell": 15}}, "HSE06-D3(BJ) against r²SCAN+rVV10": {"on_each_member's_sign": {"agree": 17, "disagree": 0}, "on_each_pair's_order": {"agree": 118, "disagree": 0, "too_close_to_tell": 18}, "mean_difference": -0.0229, "mean_absolute_difference_as_percent_of_the_mean_size": 10.3, "mean_absolute_difference_in_changes_between_members_as_percent_of_their_mean_size": 9.5}, "rev-vdW-DF2 against r²SCAN+rVV10": {"on_each_member's_sign": {"agree": 15, "disagree": 0, "too_close_to_tell": 2}, "on_each_pair's_order": {"agree": 117, "disagree": 2, "too_close_to_tell": 17}, "mean_difference": 0.0218, "mean_absolute_difference_as_percent_of_the_mean_size": 13.8, "mean_absolute_difference_in_changes_between_members_as_percent_of_their_mean_size": 12.5}, "ωB97M-V against r²SCAN+rVV10": {"on_each_member's_sign": {"agree": 14, "disagree": 0, "too_close_to_tell": 1}, "on_each_pair's_order": {"agree": 92, "disagree": 0, "too_close_to_tell": 13}, "mean_difference": -0.0347, "mean_absolute_difference_as_percent_of_the_mean_size": 14.4, "mean_absolute_difference_in_changes_between_members_as_percent_of_their_mean_size": 6.4}, "RPBE against r²SCAN+rVV10": {"on_each_member's_sign": {"agree": 13, "disagree": 2, "too_close_to_tell": 2}, "on_each_pair's_order": {"agree": 117, "disagree": 0, "too_close_to_tell": 19}, "mean_difference": 0.0924, "mean_absolute_difference_as_percent_of_the_mean_size": 39.3, "mean_absolute_difference_in_changes_between_members_as_percent_of_their_mean_size": 14.1}}}]}